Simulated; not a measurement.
{"formula": "InAsSe", "space_group": "Pnma", "property": "point defect", "of": {"defect": "Se vacancy"}, "method": {"name": "r²SCAN+rVV10 supercell at one k-point, searched from several starting structures in PBEsol, corrected for its size, and set against HSE06's band edges", "program": "VASP 6.6.1, with our DFT code for the band edges and the permittivity, and pydefect 0.10.1 for the correction", "known_error": "Seven anion vacancies' levels were 0.6 eV from measured ones on average; formation energies were 0.5 eV off for Schottky and Frenkel pairs, nearly all in halides, and a like calculation of neutral oxygen vacancies was 0.8 eV off."}, "notes": ["Charges from +2 to −2 were calculated, in a supercell of 48 atoms whose images lie 10.8 Å apart. There, at one mean-value k-point, away from Γ, VASP relaxed 15 defect structures with PBEsol, and then, with r²SCAN+rVV10, the best at each charge that the defect held. A relaxation stops, often at its first step in the second functional, once it is predicted to gain under 4 meV more in the first or 8 meV in the second, and that gain is counted. One that runs out of steps may have up to 50 meV left. The size correction (after Kumagai and Oba) uses a static permittivity taken as 11.1 to 13.9 by axis. In our DFT code's perturbation theory with r²SCAN a polar vibration is too near zero in frequency to fix the permittivity, and that vibration is taken as real and very soft."], "caution": "Some of these results are doubtful; see the notes after them.", "structure": {"cell": {"a": 7.496, "b": 3.895, "c": 11.003}, "sites": [["In", "4c", 0.1605, 0.25, 0.0845], ["As", "4c", 0.0074, 0.25, 0.4242], ["Se", "4c", 0.0491, 0.25, 0.8461]], "relaxed_in": "r²SCAN+rVV10", "starting_structure": "a calculated one from the Alexandria database"}, "values": {"host_band_gap_eV": 1.25, "stable_charges": [0], "transition_levels": [], "formation_energy_with_fermi_level_at_valence_band_top_eV": {"+2": 1.28, "0": 1.18, "-1": 2.94, "-2": 4.51}, "formation_energy_with_fermi_level_in_mid_gap_eV": 1.18, "growth_for_these_energies": {"favours_the_defect": "most", "chemical_potentials_from_elements_at_0_K_eV": {"Se": -0.64}, "in_equilibrium_with": ["the phases into which the crystal would decompose, in its place", "elemental As", "solid InAs from the Materials Project", "solid In₂Se₃ (structure by analogy)"]}}, "ground_state": {"method": "r²SCAN+rVV10", "program": "our DFT code", "energy_above_hull_meV_per_atom": 41, "magnetic_order": "none"}, "notes_on_the_results": {"notes": ["Aligned by the mean electrostatic potential, HSE06's valence-band top lies 0.17 eV below r²SCAN+rVV10's, and its conduction-band bottom 0.19 eV above r²SCAN+rVV10's, whose gap is 0.89 eV with the supercell's settings. Unless it is said below, a deep level stays put while those edges move, so its depth changes by that edge's shift.", "The defect is neutral at every Fermi level, with no level in the gap. No positive state was found to be stable in the gap (though the crossing (+2/0) lies only 0.05 eV inside the valence band).", "At a charge of 0, one In atom nearby moves 1.0 Å away from the site, and then has 2 Se at 2.62 Å and 2 As at 2.68 to 2.96 Å.", "At a charge of +2 it or the atoms near it can rearrange, but the best such structure that was found misses being stable by 0.10 eV where it comes nearest: one In atom nearby moves 1.1 Å away from the site, and then has 2 As at 2.65 to 2.86 Å and 2 Se at 2.67 Å.", "These energies put the crystal 41 meV per atom above its competing phases of other formulas, so it is taken as level with them, which narrows the chemical potentials' range or fixes them.", "These further numbers aren't settled. A state at a charge of +1 isn't counted, since a carrier is too loosely held for this method to be trusted on its energy. If it is counted, then by r²SCAN+rVV10's own states, at +2, +1, 0, −1 and −2, (+1/0) lies 0.03 eV above the valence-band top. A carrier in a wide orbital is counted from its band edge there, and moves with it from r²SCAN to HSE06. The energy of so spread a hole depends on the cell. At its one k-point, the perfect crystal's highest filled level lies 0.15 eV below the valence-band top.", "At a charge of −1, where it isn't stable, the last carriers may be the band's own, which only so small a cell holds near the defect. Only the nearest neighbours are listed, so longer bonds may be left out.", "The remaining notes are on the crystal's structure and ground state.", "At its size, the gap in r²SCAN+rVV10 is typically 20 to 40% too narrow, by our tests, and can be under half the real one."]}, "run_times": {"this_property": ["Our DFT code, r²SCAN single point, 2 runs (12 atoms): 6 s (30 k-points) and 15 s (120 k-points) on 4 vCPUs (AMD EPYC).", "Our DFT code, r²SCAN single point with band energies (12 atoms, 30 k-points, bands at 67 k-points): 8 s on 16 vCPUs (AMD EPYC).", "Our DFT code, r²SCAN single point with band energies, 4 runs (12 atoms): from 7 s (30 k-points, bands at 7 k-points) to 15 s (72 k-points, bands at 4 k-points) on 4 vCPUs, summing to 40 s.", "Our DFT code, HSE06 single point with band energies (12 atoms, 48 k-points, bands at 3 k-points): 1.7 min on 16 vCPUs (AMD EPYC).", "Our DFT code, r²SCAN DFPT Γ-point phonons, permittivity and Born charges with their ground state (12 atoms, 72 k-points, 200-point k-mesh for the density and further k-points of its own for the field's response): 7 s on one H100 GPU.", "pydefect, finite-size charge corrections, 16 runs: 2 to 3 s each on 4 vCPUs, summing to 39 s.", "Its runs, timed or not, include those on the perfect crystal, and any on an element, but not those behind its hull of competing phases."]}}